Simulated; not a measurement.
{"formula": "Ca2Rh5SnSi2", "space_group": "P4/mbm", "property": "electric field gradients and quadrupole couplings", "method": {"name": "r²SCAN", "program": "dft", "known_error": "In our tests on 74 crystals, 83 quadrupole couplings of various elements lay typically 10% from the measured ones, and within 25% four times in five, though small ones can be far off."}, "notes": ["The gradients are for atoms at rest. Vzz is the tensor's principal value of largest size. A coupling is the size of eQVzz/h, for the isotope's tabulated quadrupole moment Q (Stone, IAEA, INDC(NDS)-0833, 2021). A site's number counts its element's sites in the structure's order.", "Spin–orbit coupling is left out, which can move the gradients at and beside Sn. In our tests it moved some heavy elements' by next to nothing, and Bi's in Bi₂Se₃ by over half."], "caution": "Some of these results are doubtful; see the notes after them.", "structure": {"cell": {"a": 9.884, "c": 3.379}, "sites": [["Ca", "4g", 0.1745, 0.6745, 0], ["Rh", "2c", 0, 0.5, 0.5], ["Rh", "8j", 0.0699, 0.2163, 0.5], ["Sn", "2a", 0, 0, 0], ["Si", "4g", 0.3767, 0.8767, 0]], "relaxed_in": "r²SCAN", "starting_structure": "a calculated one from the Alexandria database"}, "values": {"sites": {"Ca": {"Vzz_1e21_V_per_m2": -2.33, "asymmetry": 0.77, "Vzz_axis": "at right angles to c (towards a neighbouring Si)", "isotope": "43Ca", "quadrupole_coupling_size_MHz": 2.3, "highest_NQR_line_MHz": 0.462}, "Rh1": {"Vzz_1e21_V_per_m2": -4.89, "asymmetry": 0.48}, "Rh2": {"Vzz_1e21_V_per_m2": 2.39, "asymmetry": 0.51}, "Sn": {"Vzz_1e21_V_per_m2": 11.4, "asymmetry": 0.0}, "Si": {"Vzz_1e21_V_per_m2": -1.93, "asymmetry": 0.46}}}, "ground_state": {"method": "r²SCAN", "program": "dft", "energy_above_hull_meV_per_atom": 0, "magnetic_order": "none"}, "notes_on_the_results": {"notes": ["At Rh1, Rh2, Sn and Si, a coarser mesh of k-points may change the gradient by up to a quarter, or by 0.04 × 10²¹ V/m² where it is small."]}, "run_times": {"this_property": ["r²SCAN single point with electric field gradients, 2 runs (20 atoms): 21 s (288 k-points) and 23 s (600 k-points) on 16 vCPUs."]}}